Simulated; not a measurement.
{"formula": "Ba7Sn(BO3)6", "space_group": "R-3", "property": "relaxed structure and formation energy", "method": {"name": "r²SCAN", "program": "dft", "known_error": "On oxides and halides in our tests, it missed measured formation enthalpies by 0.07 eV per atom and volumes by 1% on average. Its competing phases and elements may have used any of our builds. Put on one zero, their energies agreed within 0.13 meV per atom in nine of ten, but about one magnetic run in fifty ended in another state."}, "notes": ["A learned potential took the relaxation's first steps, and DFT finished it. No distortion of lower symmetry was looked for, except any that an order of spins or orbitals brings, so the crystal may be unstable against one.", "The values with spin–orbit coupling rest on a further run, with no atom moved. All the others leave it out.", "The hull is built from a list of measured and predicted phases of these elements, in the same method. Most of those were relaxed by a learned potential and then loosely by DFT, which in a few left the potential's cell as it was.", "A label such as Ba1 counts that element's sites, in the structure's order.", "Our list of phases has no other structure of this formula, so none was compared.", "The gap in r²SCAN is typically 20 to 30% too narrow, by our tests."], "values": {"formation_energy_eV_per_atom": -2.916, "energy_above_hull_meV_per_atom": 0, "cohesive_energy_eV_per_atom": 6.22, "band_gap_eV": 4.32, "gap_is_direct": false, "least_direct_gap_eV": 4.38, "density_g_per_cm3": 4.99, "volume_Å3_per_atom": 14.89, "magnetic_order": "none", "formation_energy_with_spin_orbit_eV_per_atom": -2.915, "band_gap_with_spin_orbit_eV": 4.32, "least_direct_gap_with_spin_orbit_eV": 4.39, "dimensions_of_bonding": 3, "is_polar": false, "nearest_neighbours_Å": {"B–O": 1.37, "Sn–O": 2.07, "Ba–O": 2.64}, "neighbours": {"Ba1": "6 O at 2.66 Å [BaO₆ octahedron, angles 84 to 96°]", "Ba2": "8 O at 2.64 to 3.08 Å [1 more O at 3.22 Å]", "Sn": "6 O at 2.07 Å [SnO₆ octahedron, angles 83 to 97°]", "B": "3 O (2 at 1.37 and 1 at 1.42 Å)", "O1": "1 B at 1.37 Å and 4 Ba at 2.80 to 3.08 Å", "O2": "1 B at 1.42 Å, 1 Sn at 2.07 Å (B–O–Sn 138°) and 2 Ba at 2.77 and 2.91 Å", "O3": "1 B at 1.37 Å and 3 Ba (1 at 2.64, 1 at 2.66 and 1 at 2.68 Å)"}, "shortest_distances_of_other_pairs_Å": {"Ba–B": 3.14, "Ba–Sn": 3.69}, "lowest_mixture_of_other_formulas": [{"formula": "Ba3(BO3)2", "space_group": "C2/c", "share_of_atoms": 0.516, "formation_energy_eV_per_atom": -3.026, "structure_is_from": "our own calculations"}, {"formula": "BaB2O4", "space_group": "P2_1/c", "share_of_atoms": 0.328, "formation_energy_eV_per_atom": -2.903, "structure_is_from": "our own calculations"}, {"formula": "BaSnO3", "space_group": "Pm-3m", "share_of_atoms": 0.156, "formation_energy_eV_per_atom": -2.463}], "energy_above_that_mixture_meV_per_atom": -18}, "measured": ["Measured at an unlisted temperature: a = 13.088 Å and c = 9.592 Å (Lin et al., Chemistry of Materials, 2021; COD 4003867). The relaxed volume is 0.5% larger. In the measured cell, the relaxed fractional coordinates put every atom within 0.02 Å of its measured place.", "Measured: volume 14.82 Å³/atom (293 K, diffraction)."], "structure": {"cell": {"a": 13.11, "c": 9.603}, "sites": [["Ba", "3a", 0, 0, 0], ["Ba", "18f", 0.0357, 0.4665, 0.3037], ["Sn", "3b", 0, 0, 0.5], ["B", "18f", 0.0571, 0.1913, 0.2518], ["O", "18f", 0.0067, 0.2537, 0.2021], ["O", "18f", 0.0315, 0.1494, 0.3907], ["O", "18f", 0.0383, 0.866, 0.1755]], "relaxed_in": "r²SCAN", "before_relaxation": {"source": "a measured one from the Crystallography Open Database", "space_group": "R-3", "cell": {"a": 13.088, "c": 9.592}, "sites": [["Ba", "3a", 0, 0, 0], ["Ba", "18f", 0.0357, 0.4662, 0.3038], ["Sn", "3b", 0, 0, 0.5], ["B", "18f", 0.0567, 0.1902, 0.2523], ["O", "18f", 0.0062, 0.2532, 0.2025], ["O", "18f", 0.0316, 0.149, 0.3907], ["O", "18f", 0.0381, 0.8658, 0.1757]]}}, "notes_on_the_results": {"notes": ["Through its 6 O, Ba1 shares corners with 12 Ba (Ba–O–Ba 107 to 133°) and 6 B. Through its 8 O, Ba2 shares edges with 7 Ba, 1 Sn and 2 B, and corners with 4 Ba and 4 B. Through its 6 O, Sn shares edges with 6 Ba, and corners with 6 B. Through its 3 O, B shares edges with 2 Ba, and corners with 5 Ba and 1 Sn.", "The formation energy is relative to bcc Ba, grey Sn, α-rhombohedral B and O₂ molecules.", "The BaB₂O₄ in the mixture lies 8 meV per atom below a measured form, which is in space group R3c (COD 2015570).", "The relaxed crystal is itself among the listed phases, and the Materials Project or the COD lists a sample in its space group.", "No moments survive from a start with parallel spins.", "The band gap is indirect, from a point near k = (0.27, 0.4, 0.07) to Γ. The least direct gap lies at Γ. Here k is in the reciprocal axes of the conventional cell."]}, "run_times": {"relaxation_and_ground_state": ["The learned potential PET-MAD, first guess at the structure, which DFT may not use (32 atoms): 20 s on 4 vCPUs (AMD EPYC).", "r²SCAN single point, 2 runs (32 atoms): 10 s (3×3×3 k-mesh, spin-polarised) and 12 s (100 k-points) on 16 vCPUs (AMD EPYC).", "r²SCAN single point (32 atoms, 3×3×3 k-mesh): 11 s on 4 vCPUs (AMD EPYC).", "r²SCAN relaxation (32 atoms, 3×3×3 k-mesh, 6 steps): 9 s on 16 vCPUs (AMD EPYC).", "r²SCAN single point with band energies, 3 runs (32 atoms, 3×3×3 k-mesh): from 9 s (bands at 22 k-points) to 14 s (bands at 47 k-points) on 16 vCPUs (AMD EPYC), summing to 33 s.", "r²SCAN+SOC single point with band energies (32 atoms, 3×3×3 k-mesh, bands at 10 k-points): 21 s on 16 vCPUs (AMD EPYC).", "Together these used 25 vCPU-minutes."]}}